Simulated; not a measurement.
{"formula": "CaMg4In5", "space_group": "P4/mmm", "property": "electric field gradients and quadrupole couplings", "method": {"name": "r²SCAN", "program": "dft", "known_error": "In our tests on 74 crystals, 83 quadrupole couplings of various elements lay typically 10% from the measured ones, and within 25% four times in five, though small ones can be far off."}, "notes": ["The gradients are for atoms at rest. Vzz is the tensor's principal value of largest size. A coupling is the size of eQVzz/h, for the isotope's tabulated quadrupole moment Q (Stone, IAEA, INDC(NDS)-0833, 2021). A site's number counts its element's sites in the structure's order.", "Spin–orbit coupling is left out, which can move the gradients at and beside In. In our tests it moved some heavy elements' by next to nothing, and Bi's in Bi₂Se₃ by over half."], "caution": "Some of these results are doubtful; see the notes after them.", "structure": {"cell": {"a": 3.758, "c": 16.945}, "sites": [["Ca", "1a", 0, 0, 0], ["Mg", "2g", 0, 0, 0.214], ["Mg", "2g", 0, 0, 0.4044], ["In", "1d", 0.5, 0.5, 0.5], ["In", "2h", 0.5, 0.5, 0.1208], ["In", "2h", 0.5, 0.5, 0.3087]], "relaxed_in": "r²SCAN", "starting_structure": "a calculated one from the Alexandria database"}, "values": {"sites": {"Ca": {"Vzz_1e21_V_per_m2": -0.69, "asymmetry": 0.0, "isotope": "43Ca", "quadrupole_coupling_size_MHz": 0.678, "highest_NQR_line_MHz": 0.145}, "Mg1": {"Vzz_1e21_V_per_m2": -0.37, "asymmetry": 0.0, "isotope": "25Mg", "quadrupole_coupling_size_MHz": 1.8, "highest_NQR_line_MHz": 0.54}, "Mg2": {"Vzz_1e21_V_per_m2": -0.61, "asymmetry": 0.0, "isotope": "25Mg", "quadrupole_coupling_size_MHz": 2.94, "highest_NQR_line_MHz": 0.881}, "In1": {"Vzz_1e21_V_per_m2": 0.6, "asymmetry": 0.0, "Vzz_axis": "along c (towards a neighbouring In)", "isotope": "115In", "quadrupole_coupling_size_MHz": 11.1, "highest_NQR_line_MHz": 1.85}, "In2": {"Vzz_1e21_V_per_m2": -2.39, "asymmetry": 0.0, "Vzz_axis": "along c (towards a neighbouring In)", "isotope": "115In", "quadrupole_coupling_size_MHz": 44.5, "highest_NQR_line_MHz": 7.42}, "In3": {"Vzz_1e21_V_per_m2": -3.07, "asymmetry": 0.0, "Vzz_axis": "along c (towards a neighbouring In)", "isotope": "115In", "quadrupole_coupling_size_MHz": 57.3, "highest_NQR_line_MHz": 9.56}}}, "ground_state": {"method": "r²SCAN", "program": "dft", "energy_above_hull_meV_per_atom": 59, "magnetic_order": "none"}, "notes_on_the_results": {"notes": ["At In1, a coarser mesh of k-points changes the gradient by 5%.", "At In2, a coarser mesh of k-points changes the gradient by 7%.", "At In3, a coarser mesh of k-points changes the gradient by 5%.", "By Löwdin's projections, In1's p orbital along the axis of Vzz holds 0.84 electrons, and the two across it 0.96 each on average; In2's p orbital along the axis of Vzz holds 0.85 electrons, and the two across it 0.87 each on average; In3's p orbital along the axis of Vzz holds 0.88 electrons, and the two across it 0.95 each on average. These counts move charge from anions to cations, so they compare only between sites with like neighbours, and to about 0.03 electron. In our tests an imbalance of under 0.2 electron followed the gradient poorly.", "At Ca, Mg1 and Mg2, a coarser mesh of k-points may change the gradient by up to a quarter, or by 0.04 × 10²¹ V/m² where it is small."]}, "run_times": {"this_property": ["r²SCAN single point with electric field gradients, 2 runs (10 atoms): 10 s (864 k-points) and 15 s (1,734 k-points) on 16 vCPUs (AMD EPYC).", "r²SCAN single point (10 atoms, 507 k-points): 25 s on 4 vCPUs (AMD EPYC).", "Together these used 8.3 vCPU-minutes."]}}